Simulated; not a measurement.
{"material": "amorphous Al₀.₇Y₀.₃O₁.₀₉N₀.₂₇ on GaN", "family": "amorphous insulators on GaN and silicon carbide", "design": {"channel": "GaN", "host": "Al", "guest": "Y", "share": 0.3, "nitrogen": 0.2}, "what": "one cell of amorphous Al₀.₇Y₀.₃O₁.₀₉N₀.₂₇", "formula": "Al35Y15N14O54", "method": "Quenched from the melt with the learned potential PET-MAD, which also gave the vibrations, and relaxed with its cell in r²SCAN (our DFT code). The gap with vibrations is from one snapshot, so its difference from the gap at rest is noisy. A gap is at Γ. It passes over one filled level for every 20 anions, and up to as many empty ones that are spread over fewer than ten atoms. The optical permittivity is from r²SCAN in VASP.", "check_against_measurements": {"summary": "Barriers for holes were compared with 18 photoemission values from three groups, mostly of simple oxides on GaN. A change of insulator within one group's values was 0.63 eV off, against 1.03 eV for predicting no change, but among the metal oxides alone it was hardly better than predicting no change. Barriers for electrons failed the same check (1.6 eV off, no better than no change), and oxynitrides, the interface's own dipole and the other properties are unchecked.", "properties": {"barrier for holes": {"bar": "missed, with an error in a change of 0.63 eV, where 0.5 was allowed and predicting no change gives 1.03", "least_change_taken_as_resolved": "0.65 eV"}}, "failed": {"barrier for electrons": "an error in a change of 1.63 eV, against a bar of 0.50 and 1.60 for predicting no change"}}, "known_limit": "Against 12 measured cases on GaN and SiC, ten of this method's conduction edges were within about 0.8 eV, as often high as low. MgO's was about 3 eV too low, and that of an oxide of Al and Ti 1.5 eV too high. So a change in the barrier for electrons between insulators was no better than predicting none.", "caveats": ["By our own rule, a cell is partly crystallised if its cations' strongest Bragg peak is over half a perfect crystal's. Glassy ones have 0.15 to 0.4 of it, and some lie between.", "The hybrid's gaps of these glasses can miss those of real films by about 2 eV either way. Silica's is 9.9 eV against a measured 8.9 (Afanas'ev and Stesmans, 2000), and MgO's barriers on GaN are 2.3 eV for holes and 0.1 for electrons, against a measured 1.2 and 2.8 (Supardan and colleagues, 2019)."], "quench_ps": 13.8, "partly_crystallised": false, "gap_ev": {"r2scan": 3.51, "hse06": 4.395, "dielectric_dependent_pbe0": 5.617, "dielectric_dependent_pbe0_with_vibrations": 5.436}, "cations": {"Al": {"anions_around": 4.057, "median_bond_angstrom": 1.799}, "Y": {"anions_around": 6.067, "median_bond_angstrom": 2.332}}, "largest_force_left_ev_angstrom": 0.047, "structure_from_learned_potential": {"lattice_angstrom": [[11.742, 0.0, 0.0], [0.0, 11.742, 0.0], [0.0, 0.0, 11.742]], "sites_fractional": [["O", 0.4998, 0.4967, 0.9447], ["Y", 0.6919, 0.577, 0.9306], ["O", 0.3458, 0.7309, 0.2262], ["O", 0.1121, 0.4576, 0.6981], ["O", 0.516, 0.1584, 0.8235], ["N", 0.973, 0.9495, 0.2585], ["Al", 0.9424, 0.5267, 0.0075], ["Al", 0.4485, 0.6864, 0.5218], ["Y", 0.5054, 0.4185, 0.1224], ["O", 0.4892, 0.5568, 0.2738], ["O", 0.9789, 0.2067, 0.2718], ["Al", 0.9121, 0.7742, 0.964], ["Al", 0.6919, 0.9567, 0.3449], ["O", 0.1336, 0.8376, 0.596], ["Al", 0.5383, 0.9094, 0.0477], ["Al", 0.0332, 0.954, 0.618], ["Al", 0.8, 0.1831, 0.7789], ["Al", 0.1492, 0.4567, 0.0805], ["Al", 0.0279, 0.1677, 0.4289], ["O", 0.2774, 0.1977, 0.7066], ["O", 0.8573, 0.8881, 0.0594], ["O", 0.1176, 0.2979, 0.0772], ["Al", 0.2293, 0.0709, 0.4822], ["O", 0.4325, 0.9852, 0.1217], ["Al", 0.3805, 0.208, 0.6045], ["O", 0.3052, 0.4609, 0.0704], ["Y", 0.4874, 0.4618, 0.7437], ["Al", 0.1503, 0.8256, 0.7515], ["Al", 0.6452, 0.6188, 0.6587], ["O", 0.7186, 0.3884, 0.4248], ["N", 0.0426, 0.935, 0.7757], ["O", 0.6802, 0.4382, 0.0676], ["Y", 0.2819, 0.581, 0.3146], ["O", 0.6917, 0.4853, 0.7388], ["Al", 0.8871, 0.0832, 0.2962], ["Al", 0.5726, 0.1722, 0.6823], ["O", 0.4468, 0.796, 0.6242], ["O", 0.6879, 0.957, 0.4991], ["N", 0.8538, 0.0538, 0.8416], ["Y", 0.0217, 0.6044, 0.5777], ["Al", 0.1602, 0.5436, 0.8081], ["Al", 0.1208, 0.401, 0.4147], ["N", 0.5175, 0.5573, 0.5772], ["O", 0.6259, 0.0443, 0.0322], ["O", 0.7197, 0.721, 0.5903], ["N", 0.8486, 0.6503, 0.0284], ["N", 0.8767, 0.9337, 0.6103], ["O", 0.5743, 0.6534, 0.791], ["O", 0.3343, 0.1517, 0.2283], ["Al", 0.9806, 0.3016, 0.1551], ["Y", 0.5325, 0.1245, 0.2089], ["O", 0.2789, 0.887, 0.7914], ["O", 0.8506, 0.7877, 0.8312], ["O", 0.5488, 0.9951, 0.336], ["O", 0.4659, 0.0819, 0.6208], ["O", 0.495, 0.3015, 0.6311], ["N", 0.0472, 0.3022, 0.4996], ["Y", 0.4296, 0.7716, 0.8116], ["Y", 0.4949, 0.9302, 0.5043], ["Al", 0.0102, 0.0539, 0.8689], ["Y", 0.8406, 0.3142, 0.5276], ["O", 0.321, 0.1924, 0.4687], ["Y", 0.3488, 0.0542, 0.8304], ["N", 0.5885, 0.7846, 0.1371], ["O", 0.3026, 0.9435, 0.4712], ["Al", 0.3576, 0.5424, 0.9549], ["O", 0.3335, 0.6891, 0.9602], ["O", 0.4798, 0.305, 0.3042], ["O", 0.0961, 0.5222, 0.9486], ["O", 0.8913, 0.2932, 0.7255], ["O", 0.7177, 0.234, 0.9074], ["O", 0.7874, 0.8372, 0.3548], ["O", 0.3104, 0.5122, 0.8149], ["Y", 0.0988, 0.277, 0.6895], ["O", 0.1588, 0.5987, 0.172], ["Al", 0.2246, 0.8134, 0.4795], ["Al", 0.3013, 0.0485, 0.1268], ["Al", 0.3378, 0.2589, 0.3287], ["Al", 0.8408, 0.4387, 0.7528], ["N", 0.0197, 0.0652, 0.0272], ["O", 0.8868, 0.4918, 0.6204], ["Al", 0.7768, 0.3476, 0.9981], ["Al", 0.8027, 0.8178, 0.5206], ["O", 0.1258, 0.8287, 0.366], ["Al", 0.5855, 0.1689, 0.9524], ["O", 0.0904, 0.1817, 0.8504], ["Al", 0.0265, 0.5738, 0.2535], ["O", 0.7488, 0.0573, 0.2424], ["N", 0.8508, 0.449, 0.9064], ["O", 0.2998, 0.6832, 0.477], ["Al", 0.7901, 0.0537, 0.5578], ["Y", 0.815, 0.0741, 0.0314], ["O", 0.1246, 0.6789, 0.7564], ["Al", 0.1297, 0.1734, 0.9963], ["O", 0.8567, 0.2549, 0.0833], ["N", 0.0897, 0.5478, 0.3976], ["Y", 0.7776, 0.7548, 0.1711], ["O", 0.2672, 0.109, 0.9931], ["O", 0.2494, 0.3791, 0.3398], ["Y", 0.5571, 0.4405, 0.4233], ["O", 0.5102, 0.7584, 0.401], ["Al", 0.8782, 0.9151, 0.766], ["O", 0.4824, 0.9142, 0.9065], ["O", 0.9434, 0.6961, 0.2537], ["O", 0.9368, 0.7484, 0.4867], ["Al", 0.1235, 0.9598, 0.291], ["N", 0.9923, 0.4589, 0.1495], ["Al", 0.0073, 0.9304, 0.1002], ["Al", 0.9619, 0.8081, 0.3496], ["O", 0.1462, 0.0889, 0.3602], ["O", 0.1027, 0.0791, 0.5666], ["O", 0.1963, 0.9446, 0.1617], ["Y", 0.2253, 0.7577, 0.0901], ["O", 0.5238, 0.2457, 0.0614], ["N", 0.7194, 0.1651, 0.6461], ["N", 0.8775, 0.1232, 0.4483], ["O", 0.054, 0.8081, 0.0193], ["Al", 0.4945, 0.721, 0.2517]]}, "structure_after_r2scan": {"lattice_angstrom": [[11.838, 0.188, 0.343], [0.188, 11.574, 0.143], [0.343, 0.143, 11.675]], "sites_fractional": [["O", 0.4998, 0.4895, 0.9436], ["Y", 0.6815, 0.6085, 0.9564], ["O", 0.3467, 0.7291, 0.2135], ["O", 0.1246, 0.4543, 0.6928], ["O", 0.5156, 0.174, 0.8209], ["N", 0.9787, 0.9538, 0.2648], ["Al", 0.9402, 0.5303, 0.0096], ["Al", 0.4471, 0.6776, 0.515], ["Y", 0.4976, 0.4146, 0.1256], ["O", 0.48, 0.5474, 0.2751], ["O", 0.9823, 0.2107, 0.2688], ["Al", 0.9064, 0.7801, 0.9791], ["Al", 0.7021, 0.9747, 0.3564], ["O", 0.1333, 0.8357, 0.5962], ["Al", 0.5425, 0.9022, 0.0338], ["Al", 0.0257, 0.9494, 0.6227], ["Al", 0.7987, 0.1922, 0.7831], ["Al", 0.1469, 0.4556, 0.0779], ["Al", 0.0247, 0.1739, 0.4233], ["O", 0.2781, 0.1982, 0.7025], ["O", 0.8514, 0.8935, 0.0786], ["O", 0.1137, 0.2962, 0.0669], ["Al", 0.2241, 0.0673, 0.487], ["O", 0.4362, 0.9773, 0.1164], ["Al", 0.383, 0.2029, 0.5971], ["O", 0.3012, 0.4549, 0.0715], ["Y", 0.4983, 0.4461, 0.7466], ["Al", 0.1524, 0.8238, 0.7527], ["Al", 0.6453, 0.6097, 0.6525], ["O", 0.722, 0.3982, 0.4253], ["N", 0.0309, 0.9225, 0.7807], ["O", 0.6712, 0.4489, 0.0779], ["Y", 0.2787, 0.5809, 0.3084], ["O", 0.694, 0.4658, 0.7136], ["Al", 0.8917, 0.0904, 0.2983], ["Al", 0.5737, 0.1706, 0.6757], ["O", 0.4438, 0.7888, 0.6158], ["O", 0.6734, 0.9934, 0.5045], ["N", 0.8526, 0.06, 0.8466], ["Y", 0.0399, 0.606, 0.5807], ["Al", 0.1685, 0.535, 0.8049], ["Al", 0.1205, 0.4012, 0.4097], ["N", 0.5187, 0.5513, 0.5784], ["O", 0.628, 0.0386, 0.0227], ["O", 0.7128, 0.7217, 0.5855], ["N", 0.8469, 0.654, 0.0487], ["N", 0.8673, 0.9323, 0.6187], ["O", 0.5828, 0.649, 0.7915], ["O", 0.3359, 0.1479, 0.2252], ["Al", 0.9775, 0.3061, 0.1502], ["Y", 0.5303, 0.1136, 0.2037], ["O", 0.2758, 0.8888, 0.7921], ["O", 0.8301, 0.7948, 0.8558], ["O", 0.562, 0.9748, 0.323], ["O", 0.468, 0.0753, 0.6277], ["O", 0.4961, 0.2968, 0.609], ["N", 0.0441, 0.3038, 0.4975], ["Y", 0.4321, 0.7681, 0.8039], ["Y", 0.495, 0.9252, 0.4969], ["Al", 0.0067, 0.0491, 0.8696], ["Y", 0.838, 0.329, 0.5356], ["O", 0.3208, 0.1831, 0.4674], ["Y", 0.3512, 0.0551, 0.822], ["N", 0.5917, 0.7618, 0.1125], ["O", 0.3049, 0.9406, 0.4699], ["Al", 0.3575, 0.5342, 0.9519], ["O", 0.3335, 0.6837, 0.9515], ["O", 0.483, 0.2908, 0.3056], ["O", 0.0943, 0.5187, 0.9449], ["O", 0.8938, 0.2998, 0.7313], ["O", 0.7153, 0.2454, 0.9126], ["O", 0.7928, 0.8498, 0.3724], ["O", 0.3159, 0.4981, 0.8152], ["Y", 0.0974, 0.2731, 0.6851], ["O", 0.1577, 0.603, 0.1664], ["Al", 0.2273, 0.8115, 0.4764], ["Al", 0.3067, 0.0486, 0.1215], ["Al", 0.34, 0.2524, 0.3275], ["Al", 0.8394, 0.448, 0.7555], ["N", 0.0129, 0.0652, 0.028], ["O", 0.8986, 0.5062, 0.6263], ["Al", 0.7691, 0.3611, 0.9997], ["Al", 0.8116, 0.8129, 0.5304], ["O", 0.1327, 0.827, 0.3639], ["Al", 0.5856, 0.171, 0.9473], ["O", 0.0932, 0.1705, 0.845], ["Al", 0.0265, 0.5777, 0.2525], ["O", 0.7563, 0.0719, 0.2456], ["N", 0.843, 0.4688, 0.9082], ["O", 0.2996, 0.6761, 0.4754], ["Al", 0.7883, 0.0607, 0.5633], ["Y", 0.8118, 0.0853, 0.0382], ["O", 0.1365, 0.6748, 0.7557], ["Al", 0.127, 0.1678, 0.9912], ["O", 0.8549, 0.2683, 0.0817], ["N", 0.0907, 0.5504, 0.3936], ["Y", 0.7715, 0.7533, 0.1914], ["O", 0.2682, 0.1083, 0.9889], ["O", 0.2533, 0.3768, 0.3377], ["Y", 0.5544, 0.4257, 0.4289], ["O", 0.5087, 0.7491, 0.3887], ["Al", 0.8678, 0.9167, 0.7774], ["O", 0.4846, 0.9125, 0.8951], ["O", 0.9421, 0.7024, 0.2601], ["O", 0.9466, 0.7512, 0.4931], ["Al", 0.1278, 0.962, 0.2892], ["N", 0.9928, 0.463, 0.1527], ["Al", 0.999, 0.9308, 0.1072], ["Al", 0.9679, 0.812, 0.3533], ["O", 0.1456, 0.0875, 0.3653], ["O", 0.0999, 0.0766, 0.579], ["O", 0.2023, 0.9471, 0.1578], ["Y", 0.2254, 0.7614, 0.0829], ["O", 0.523, 0.2423, 0.0624], ["N", 0.7229, 0.1766, 0.6531], ["N", 0.8798, 0.1266, 0.4512], ["O", 0.0487, 0.8088, 0.0249], ["Al", 0.4918, 0.7114, 0.2404]]}, "run_times": ["r²SCAN and HSE06 on the channel's crystal in our DFT code (4 atoms): 11 s on 16 vCPUs (Intel Xeon).", "melt, quench and vibrations of the glass with PET-MAD, 6 runs (118 atoms): 1,115 to 1,264 s each on 4 vCPUs (Intel Xeon).", "r²SCAN relaxation of the glass in our DFT code, 6 runs (118 atoms): 129 to 328 s each on 16 vCPUs (AMD EPYC, Intel Xeon).", "levels of the glass in our DFT code, once with HSE06 and twice with dielectric-dependent PBE0, 6 runs (118 atoms): 166 to 237 s each on 16 vCPUs (AMD EPYC).", "melt and quench of the insulator on the channel with PET-MAD, 10 runs (301 atoms): 1,020 to 1,540 s each on 16 vCPUs (AMD EPYC, Intel Xeon).", "r²SCAN relaxation of the stack in our DFT code, 10 runs (391 atoms): 407 to 665 s each on 16 vCPUs (AMD EPYC)."]}